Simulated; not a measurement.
{"formula": "KCuHg2Cl8", "space_group": "P-1", "property": "Bader charges", "method": {"name": "r²SCAN+rVV10, with Bader's analysis of the density", "program": "our DFT code", "known_error": "In our tests on over 100 crystals, our DFT code's and VASP's mean charges of an element differed by 0.01 e in the median, and by about 0.3 e at most, in perchlorates, where our DFT code's match a calculation with all the electrons."}, "notes": ["A Bader charge is not an oxidation state: in a salt it's usually smaller, and in an alloy it also counts how the atoms share the space.", "Our own script averages the atoms' charges, and gives any maximum of the density on a bond between two like atoms of a non-metal or metalloid to those atoms.", "The values leave out spin–orbit coupling.", "The remaining notes are on the crystal's structure and ground state.", "r²SCAN binds monovalent Cu in halides too weakly against divalent Cu and the metal, by 0.3 to 0.5 eV for each Cu atom in our tests against measurement. So it makes the real CuCl, CuBr and CuI unstable, and halides with less Cu too stable."], "caution": "The crystal's structure or ground state is in some doubt; see the notes after the results.", "values": {"mean_charges_e": {"K": 0.88, "Cu": 1.05, "Hg": 0.9, "Cl": -0.47}, "mean_basin_volumes_Å3": {"K": 21.9, "Cu": 10.5, "Hg": 23.4, "Cl": 30.4}}, "structure": {"cell": {"a": 6.19, "b": 6.887, "c": 8.213, "alpha": 80.15, "beta": 74.16, "gamma": 84.64}, "sites": [["K", "1a", 0, 0, 0], ["Cu", "1b", 0, 0, 0.5], ["Hg", "2i", 0.4723, 0.4973, 0.2742], ["Cl", "2i", 0.1631, 0.8133, 0.678], ["Cl", "2i", 0.2655, 0.9106, 0.2846], ["Cl", "2i", 0.2432, 0.3397, 0.5254], ["Cl", "2i", 0.2832, 0.3672, 0.9813]], "relaxed_in": "r²SCAN+rVV10", "starting_structure": "a calculated one from the Alexandria database"}, "ground_state": {"method": "r²SCAN+rVV10", "program": "our DFT code", "energy_above_hull_meV_per_atom": 62, "magnetic_order": "none"}, "notes_on_the_results": {"notes": ["The basins leave out 3% of the cell, where the density is under 0.001 electrons per bohr³.", "The remaining notes are on the crystal's structure and ground state.", "The crystal's relaxation moved far from the starting structure.", "At its size, the gap in r²SCAN+rVV10 is typically 20 to 40% too narrow, by our tests, and can be under half the real one."]}, "run_times": {"this_property": ["Our DFT code, r²SCAN+rVV10 single point with Bader charges (12 atoms, 120 k-points): 26 s on 16 vCPUs (Intel Xeon)."]}}